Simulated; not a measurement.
{"title": "On β-ZrF₄(-111), one Zr atom takes 4 CH₃ in exchange for the surface's halide", "sort": "ligand exchange", "process": "A model of a step in thermal atomic layer etching. Materials and reagents are varied systematically, so this pair needn't be a known or workable etch.", "surface": "β-ZrF₄(-111). The reacting atom is one of the top Zr atoms, chosen for its low coordination. It starts with 6 F as neighbours, of which 1 F is terminal.", "notation": "Each energy is that of its equation's right side less the left, so it's negative where energy is released. What isn't in square brackets is a gas.", "series": [{"series": "On fluorides and fluorinated surfaces, a metal atom takes 4 CH₃ in exchange for the surface's halide", "what_changes": "the surface", "here": "β-ZrF₄(-111)"}, {"series": "On surfaces of ZrF₄, a metal atom takes 4 CH₃ in exchange for the surface's halide", "what_changes": "the face or the site", "here": "β-ZrF₄(-111)"}, {"series": "On β-ZrF₄(-111), one Zr atom takes 4 of an anionic ligand in exchange for the surface's halide", "what_changes": "the ligand", "here": "CH₃"}, {"series": "On β-ZrF₄(-111), one Zr atom takes one CH₃ after another", "what_changes": "their number", "here": 4}, {"series": "On fluorides and fluorinated surfaces, a metal atom takes as many CH₃ as its valence", "what_changes": "the surface", "here": "β-ZrF₄(-111)"}], "method": {"slab": "The slab was cut from the crystal, at r²SCAN+rVV10's lattice, as a stoichiometric and nonpolar one whose ending the learned potential PET-MAD chose. Both its sides were relaxed in r²SCAN+rVV10 before its lowest atoms were held. For this record DFT relaxed all but the 40 held atoms of the slab's 135 (Zr₂₇F₁₀₈), in a periodic cell of 12.59 by 15.35 Å at 112° (1.80 nm²) that is 30 Å high.", "dft": "Plane-wave PAW DFT in our DFT code, with a cutoff of 570 eV (around which the plane waves fade out), the Γ point alone, Gaussian smearing of 0.02 eV and a dipole correction. Each gas is one molecule in a box, at the same cutoff. Structures were converged on r²SCAN+rVV10's own forces, to 0.03 eV/Å unless a doubt says otherwise, by our optimiser, in which a learned potential only chooses the next point. Each energy is then a single point with a search for lower electronic states, magnetic ones included. The values in HSE06-D3(BJ), rev-vdW-DF2, RPBE and ωB97M-V are such single points on r²SCAN+rVV10's structures, and not those methods' own minima or saddles. RPBE has no dispersion term, so can put a state that dispersion binds, as it does a large adsorbed molecule, far too high.", "search": "Each changed surface was searched with the potential PET-MAD-S 1.6, learned from r²SCAN without spin, with D3(BJ) added, in 432 to 480 relaxations from random starts, short hot dynamics, ligands placed anew and hops of anions. Only forms in which every ligand is whole and bonded to the reacting atom, and no other metal atom has moved by over 1.6 Å, were counted. Those counts include a deeper search, from new starts and with more moves of anions, for the surface with 3 CH₃ on its Zr atom and 3 F fewer, the surface with 4 CH₃ on its Zr atom and 4 F fewer and the surface without its Zr atom and 4 F. For the surface with 4 CH₃ on its Zr atom and 4 F fewer, DFT also relaxed a form that was found from another start, or on the matching slab of Hf. The vacancy was also searched without the limit on moves, which gained 0.1 eV at most. More starts were then made from these states' forms and their relatives' (with other ligands, or more or fewer, on this slab or a like one), and most were first relaxed and ranked with a second learned potential. Such a start led DFT to the given form of [the surface with 4 CH₃ on its Zr atom and 4 F fewer]. This record's counts and times leave out that ranking, and the starts that weren't kept. Molecules' shapes and spins were searched with the learned potential OrbMol-v2. DFT relaxed the lowest one or few of each, and its own lowest is given. A lower form may exist.", "crystal": "The bulk crystal is ZrF₄ in the space group C2/c, relaxed in r²SCAN+rVV10, with a 3×3×4 mesh of k-points."}, "known_errors": ["This sort missed our check against the temperatures at which chlorosilanes and TiCl₄ begin to etch fluoride powders, which tests only an order. Over 17 cases, the energy of an atom's whole removal from one flat face in r²SCAN+rVV10 put 28 of 38 like pairs (74%) in the measured order, where the mark was 75% and chance gives 50%. Those cases rest on seven slabs, and no other ligand or sort of surface was tested.", "A search with twice the effort and another seed led DFT to a form of one of the changed surfaces over 0.1 eV lower in 11 of 46 repeated cases (by up to 1.33 eV). Those repeats were made without any deeper search. On halides, slabs with 1.5 to 2.1 times the atoms changed 12 cases' energies by 0.076 eV on average (2.1% of their mean size), and by at most 0.22. VASP, on the same structures and where it found the same total moments, changed 26 cases' energies by 0.035 eV on average (1.3% of their mean size), and by at most 0.18. A finer k-mesh changed 24 cases' energies by 0.007 eV on average (0.2% of their mean size), and by at most 0.08.", "With two or more ligands on the atom, one search alone can miss a far lower form. ", "Molecules and crystals passed our check of the changes between like cases, against measured or tabulated enthalpies, which include the vibrations that these energies lack. r²SCAN+rVV10's mean errors, with their shares of the enthalpies' mean size, were 0.17 eV (5%) for 19 sublimations of halides, 0.10 eV (9%) for 13 gaseous dimers and adducts, 0.31 eV (33%) for 9 gas reactions that each exchange two to four F for Cl (half of it from InF₃ alone) and 0.33 eV (35%) for 4 reactions that form gaseous acetylacetonates. In the first two groups its values mostly lie above the enthalpies. On r²SCAN+rVV10's structures the four shares were 4, 8, 50 and 52% in HSE06-D3(BJ); 11, 10, 39 and 46% in rev-vdW-DF2; 43, 42, 41 and 53% in RPBE; 4, 5, 35 and 24% in ωB97M-V.", "Energies are electronic ones, extrapolated to no smearing, with no zero-point, thermal or entropy terms and no spin–orbit coupling. They hold for this slab and coverage, and the slab's size wasn't varied for this case.", "These are differences between minima. No barrier was calculated, nor any decomposition of the ligands, and each gas is the one written molecule, though some would condense or form larger ones."], "values": [{"quantity": "energy to take up the last ligand from its acid", "definition": "[the surface with 3 CH₃ on its Zr atom and 3 F fewer] + CH₄ → [the surface with 4 CH₃ on its Zr atom and 4 F fewer] + HF", "eV": {"r²SCAN+rVV10": 3.19, "HSE06-D3(BJ)": 3.03, "rev-vdW-DF2": 3.09, "ωB97M-V": 3.2}}, {"quantity": "energy for the atom to leave with its ligands", "definition": "[the surface with 4 CH₃ on its Zr atom and 4 F fewer] → [the surface without its Zr atom and 4 F] + Zr(CH₃)₄", "eV": {"r²SCAN+rVV10": 1.39, "HSE06-D3(BJ)": 1.23, "rev-vdW-DF2": 0.78, "ωB97M-V": 1.31}}, {"quantity": "energy for the atom to leave as its plain halide", "definition": "[the starting surface] → [the surface without its Zr atom and 4 F] + ZrF₄", "eV": {"r²SCAN+rVV10": 2.75, "HSE06-D3(BJ)": 2.41, "rev-vdW-DF2": 2.02, "RPBE": 0.52, "ωB97M-V": 2.74}, "agreement": "The 4 methods with dispersion agree on the sign, and span 0.73 eV, or 27% of r²SCAN+rVV10's value. RPBE, without dispersion, has the same sign as r²SCAN+rVV10."}, {"quantity": "energy of the whole removal from this site", "definition": "[the starting surface] + 4 CH₄ → [the surface without its Zr atom and 4 F] + Zr(CH₃)₄ + 4 HF", "eV": {"r²SCAN+rVV10": 12.75, "HSE06-D3(BJ)": 11.94, "rev-vdW-DF2": 11.84, "RPBE": 10.3, "ωB97M-V": 12.58}, "agreement": "The 4 methods with dispersion agree on the sign, and span 0.91 eV, or 7% of r²SCAN+rVV10's value. RPBE, without dispersion, has the same sign as r²SCAN+rVV10."}, {"quantity": "energy of the whole removal from the bulk crystal", "definition": "[one Zr atom's share of the bulk crystal] + 4 CH₄ → Zr(CH₃)₄ + 4 HF", "eV": {"r²SCAN+rVV10": 12.6, "HSE06-D3(BJ)": 11.81, "rev-vdW-DF2": 11.71, "RPBE": 10.15, "ωB97M-V": 12.45}, "agreement": "The 4 methods with dispersion agree on the sign, and span 0.89 eV, or 7% of r²SCAN+rVV10's value. RPBE, without dispersion, has the same sign as r²SCAN+rVV10."}, {"quantity": "energy to take up the last ligand from another reagent", "definition": "[the surface with 3 CH₃ on its Zr atom and 3 F fewer] + Al(CH₃)₃ → [the surface with 4 CH₃ on its Zr atom and 4 F fewer] + AlF(CH₃)₂", "eV": {"r²SCAN+rVV10": 1.02, "HSE06-D3(BJ)": 0.99, "rev-vdW-DF2": 0.99, "ωB97M-V": 1.08}}, {"quantity": "energy of the whole removal from this site by that reagent", "definition": "[the starting surface] + 4 Al(CH₃)₃ → [the surface without its Zr atom and 4 F] + Zr(CH₃)₄ + 4 AlF(CH₃)₂", "eV": {"r²SCAN+rVV10": 4.07, "HSE06-D3(BJ)": 3.78, "rev-vdW-DF2": 3.43, "RPBE": 2.06, "ωB97M-V": 4.12}, "agreement": "The 4 methods with dispersion agree on the sign, and span 0.69 eV, or 17% of r²SCAN+rVV10's value. RPBE, without dispersion, has the same sign as r²SCAN+rVV10."}], "notes": ["That potential is unreliable where electrons pass to such a metal: it put a hydride on ZrF₄ 2.2 eV lower with its H moved to an F, which in r²SCAN+rVV10 is 2.7 eV higher.", "With 3 CH₃, a form with a ligand on a neighbouring atom may lie lower.", "With 3 CH₃, a ligand is mainly bonded to a neighbouring Zr atom.", "In the search for the surface with 4 CH₃ on its Zr atom and 4 F fewer, the learned potential met a form 2.54 eV below the given one, in which a ligand broke up or bonded to another atom than a metal's, and which DFT didn't calculate. That potential is unreliable where electrons pass to such a metal: it put a hydride on ZrF₄ 2.2 eV lower with its H moved to an F, which in r²SCAN+rVV10 is 2.7 eV higher.", "With 4 CH₃, a form with a ligand on a neighbouring atom may lie lower."], "states": {"about": "All of these are r²SCAN+rVV10's, unless a key names another method. An atom's number is its place in the cell, and a bonded neighbour is any atom within about 1.3 times the sum of the covalent radii. A slab's gap and edges are those of the whole thin slab at its k-points, surface states and underside included, so they aren't the material's own. Where a molecule has no bound empty level, its LUMO is a state of its box. The dipole is the whole cell's, and is positive where its positive end is on top. Numbers differ from state to state. Positions are those of the reacting atom, its ligands and their bonded neighbours, or of the atoms around a vacancy, with the vacuum along +z.", "each": [{"state": "the starting surface", "formula": "Zr₂₇F₁₀₈", "bonded_neighbours_Å": {"Zr17": "F112 1.88, F49 1.99, F70 2.06, F61 2.09, F73 2.10, F77 2.11"}, "bonds_that_tie_it_to_the_surface_Å": {"Zr17": [1.99, 2.06, 2.09, 2.1, 2.11]}, "bader_charges_e": {"Zr17": 2.89}, "gap_eV": {"r²SCAN+rVV10": 5.53, "HSE06-D3(BJ)": 7.02}, "band_edges_from_the_vacuum_eV": {"r²SCAN+rVV10": {"highest_filled": -10.1, "lowest_empty": -4.57}, "HSE06-D3(BJ)": {"highest_filled": -11.23, "lowest_empty": -4.21}}, "dipole_e_Å": 0.5, "positions_Å": "Zr17 1.14 2.70 14.74; F49 -0.49 1.56 14.67; F61 -0.09 4.36 14.44; F70 2.49 1.14 14.52; F73 2.74 4.02 14.41; F77 0.91 2.79 12.64; F112 1.22 2.90 16.60"}, {"state": "the surface with 3 CH₃ on its Zr atom and 3 F fewer", "formula": "Zr₂₇C₃H₉F₁₀₅", "other_starts_relaxed_by_dft_lie_higher_by_eV": [0.53, 0.56, 0.56], "bonded_neighbours_Å": {"Zr17": "F49 2.08, F69 2.15, F75 2.24, F117 2.48, C141 2.21, C133 2.21, C137 2.77"}, "bonds_that_tie_it_to_the_surface_Å": {"Zr17": [2.08, 2.15, 2.24, 2.48]}, "ligands'_bonds_to_metal_atoms_Å": ["CH₃: C133–Zr17 2.21", "CH₃: C137–Zr10 2.31, C137–Zr17 2.77", "CH₃: C141–Zr17 2.21"], "rise_from_its_starting_place_Å": 0.34, "bader_charges_e": {"Zr17": 2.51, "C133": -0.48, "C137": -0.52, "C141": -0.47, "sum over the ligands": -1.43}, "gap_eV": {"r²SCAN+rVV10": 2.37, "HSE06-D3(BJ)": 3.39}, "dipole_e_Å": 0.61}, {"state": "the surface with 4 CH₃ on its Zr atom and 4 F fewer", "formula": "Zr₂₇C₄H₁₂F₁₀₄", "other_starts_relaxed_by_dft_lie_higher_by_eV": [0.25, 0.69, 0.69, 0.82, 0.83], "bonded_neighbours_Å": {"Zr17": "F68 2.15, F74 2.16, F116 2.49, C140 2.21, C132 2.23, C144 2.61, C136 2.61, H146 2.30, H147 2.37"}, "bonds_that_tie_it_to_the_surface_Å": {"Zr17": [2.15, 2.16, 2.49]}, "ligands'_bonds_to_metal_atoms_Å": ["CH₃: C132–Zr17 2.23", "CH₃: C136–Zr10 2.32, C136–Zr17 2.61", "CH₃: C140–Zr17 2.21", "CH₃: C144–Zr5 2.27, C144–Zr17 2.61"], "rise_from_its_starting_place_Å": 0.41, "bader_charges_e": {"Zr17": 2.42, "C132": -0.47, "C136": -0.55, "C140": -0.46, "C144": -0.51, "sum over the ligands": -1.87}, "gap_eV": {"r²SCAN+rVV10": 2.5, "HSE06-D3(BJ)": 3.52}, "band_edges_from_the_vacuum_eV": {"r²SCAN+rVV10": {"highest_filled": -6.8, "lowest_empty": -4.3}, "HSE06-D3(BJ)": {"highest_filled": -7.44, "lowest_empty": -3.93}}, "dipole_e_Å": 0.7}, {"state": "CH₄", "formula": "CH₄", "bonded_neighbours_Å": {"H1": "C2 1.09"}, "bader_charges_e": {"H1": -0.01, "C2": 0.02}}, {"state": "HF", "formula": "HF", "bonded_neighbours_Å": {"H1": "F2 0.92"}, "bader_charges_e": {"H1": 0.72, "F2": -0.72}}, {"state": "the surface without its Zr atom and 4 F", "formula": "Zr₂₆F₁₀₄", "other_starts_relaxed_by_dft_lie_higher_by_eV": [0.15, 0.15, 0.18, 0.33], "bonded_neighbours_Å": {"F58": "Zr11 1.89", "F73": "Zr9 2.07, Zr12 2.27", "F67": "Zr14 1.88", "F107": "Zr10 1.88", "Zr11": "F58 1.89, F71 2.02, F105 2.02, F70 2.05, F44 2.08, F59 2.09", "Zr10": "F107 1.88, F55 2.07, F75 2.08, F56 2.09, F57 2.11, F52 2.13, F110 2.28", "Zr5": "F113 1.87, F95 1.99, F102 2.05, F40 2.07, F38 2.07, F94 2.14", "Zr12": "8 F at 2.07 to 2.27"}, "gap_eV": {"r²SCAN+rVV10": 5.57, "HSE06-D3(BJ)": 7.06}, "dipole_e_Å": 0.59, "positions_Å": "Zr5 -2.68 0.66 13.76; Zr10 4.08 5.87 13.94; Zr11 -1.80 5.21 13.11; Zr12 3.36 3.15 10.77; F58 -1.34 3.99 14.48; F67 3.82 1.12 14.95; F73 1.38 3.25 11.87; F107 3.25 5.22 15.50"}, {"state": "Zr(CH₃)₄", "formula": "ZrC₄H₁₂", "bonded_neighbours_Å": {"Zr1": "C2 2.22, C14 2.22, C6 2.22, C10 2.22"}, "bader_charges_e": {"Zr1": 2.2, "C2": -0.52, "C6": -0.52, "C10": -0.52, "C14": -0.52}, "homo_lumo_gap_eV": {"r²SCAN+rVV10": 4.87, "HSE06-D3(BJ)": 5.87}, "positions_Å": "Zr1 8.89 8.48 8.86; C2 8.37 10.13 7.47; H3 7.46 9.90 6.90; H4 8.20 11.07 8.02; H5 9.17 10.31 6.75; C6 10.84 7.61 8.26; H7 10.77 6.52 8.14; H8 11.19 8.03 7.32; H9 11.61 7.80 9.02; C10 7.32 6.92 8.77; H11 7.73 5.96 8.41; H12 6.87 6.74 9.75; H13 6.51 7.20 8.08; C14 9.03 9.27 10.92; H15 8.90 10.36 10.95; H16 8.26 8.83 11.57; H17 10.00 9.04 11.37"}, {"state": "ZrF₄", "formula": "ZrF₄", "bonded_neighbours_Å": {"Zr1": "F5 1.90, F3 1.90, F2 1.90, F4 1.90"}, "bader_charges_e": {"Zr1": 2.75, "F5": -0.69}}, {"state": "Al(CH₃)₃", "formula": "AlC₃H₉", "bonded_neighbours_Å": {"Al1": "C2 1.95, C10 1.95, C6 1.95"}, "bader_charges_e": {"Al1": 2.35, "C10": -0.75}}, {"state": "AlF(CH₃)₂", "formula": "AlC₂H₆F", "bonded_neighbours_Å": {"Al1": "F2 1.66, C3 1.94, C7 1.94"}, "bader_charges_e": {"Al1": 2.41, "F2": -0.89, "C7": -0.77}}]}, "run_times": ["r²SCAN+rVV10 relaxation in our DFT code, with the learned potential PET-MAD choosing the steps, 21 runs (130 to 147 atoms): 48 to 808 s each on 16 vCPUs (AMD EPYC, AMD EPYC 9755, Intel Xeon).", "r²SCAN+rVV10 single point in our DFT code, with a search for lower electronic states, 21 runs (130 to 147 atoms): 89 to 578 s each on 16 vCPUs (AMD EPYC, AMD EPYC 9755, Intel Xeon).", "search for low forms with the learned potential PET-MAD and D3(BJ), 11 runs (130 to 147 atoms): 1,819 to 5,224 s each on 16 vCPUs (AMD EPYC, Intel Xeon).", "search for low forms with the learned potential PET-MAD and D3(BJ) (135 atoms): 2,997 s on 32 vCPUs (AMD EPYC).", "rev-vdW-DF2 single point in our DFT code, with a search for lower electronic states, 5 runs (130 to 147 atoms): 48 to 216 s each on 16 vCPUs (AMD EPYC, AMD EPYC 9755, Intel Xeon).", "RPBE single point in our DFT code, with a search for lower electronic states, 5 runs (130 to 147 atoms): 39 to 125 s each on 16 vCPUs (AMD EPYC, AMD EPYC 9755, Intel Xeon).", "HSE06-D3(BJ) single point in our DFT code, with a search for lower electronic states, 3 runs (130 to 135 atoms): 20 to 23 s each on one H200.", "ωB97M-V single point in our DFT code, with a search for lower electronic states, 2 runs (135 to 147 atoms): 58 to 66 s each on one H100.", "HSE06-D3(BJ) single point in our DFT code, with a search for lower electronic states (144 atoms): 909 s on 16 vCPUs (Intel Xeon).", "a run of our DFT code that needed more memory (144 atoms): 1,154 s on 16 vCPUs (Intel Xeon).", "ωB97M-V single point in our DFT code, with a search for lower electronic states (144 atoms): 1,156 s on 32 vCPUs (AMD EPYC).", "HSE06-D3(BJ) single point in our DFT code, with a search for lower electronic states (147 atoms): 25 s on one H100.", "search for a molecule's low forms with the learned potential OrbMol-v2, 6 runs (2 to 17 atoms): 12 to 33 s each on 8 vCPUs (AMD EPYC, Intel Xeon).", "r²SCAN+rVV10 relaxation of a molecule in our DFT code, with the learned potential OrbMol-v2 choosing the steps, 6 runs (2 to 17 atoms): 12 to 104 s each on 16 vCPUs (AMD EPYC).", "r²SCAN+rVV10 single point of a molecule in our DFT code, with a search for lower electronic states, 6 runs (2 to 17 atoms): 32 to 111 s each on 8 vCPUs (AMD EPYC).", "rev-vdW-DF2 single point of a molecule in our DFT code, with a search for lower electronic states, 6 runs (2 to 17 atoms): 18 to 59 s each on 8 vCPUs (AMD EPYC).", "RPBE single point of a molecule in our DFT code, with a search for lower electronic states, 6 runs (2 to 17 atoms): 9 to 34 s each on 8 vCPUs (AMD EPYC).", "HSE06-D3(BJ) single point of a molecule in our DFT code, with a search for lower electronic states, 4 runs (2 to 13 atoms): 19 to 41 s each on 8 vCPUs (AMD EPYC).", "ωB97M-V single point of a molecule in our DFT code, with a search for lower electronic states, 2 runs (2 to 5 atoms): 66 to 72 s each on 8 vCPUs (AMD EPYC).", "ωB97M-V single point in our DFT code, with a search for lower electronic states, 2 runs (130 atoms): 57 to 63 s each on one H200.", "HSE06-D3(BJ) single point of a molecule in our DFT code, with a search for lower electronic states, 2 runs (5 to 17 atoms): 12 to 13 s each on one H200.", "ωB97M-V single point of a molecule in our DFT code, with a search for lower electronic states, 4 runs (5 to 17 atoms): 14 to 19 s each on one H200.", "a run of our DFT code that needed more memory, 2 runs (10 to 13 atoms): 31 to 49 s each on 8 vCPUs (AMD EPYC).", "r²SCAN+rVV10 single point of the bulk crystal in our DFT code, with a search for lower electronic states (30 atoms): 18 s on 16 vCPUs (AMD EPYC).", "rev-vdW-DF2 single point of the bulk crystal in our DFT code, with a search for lower electronic states (30 atoms): 11 s on 16 vCPUs (AMD EPYC).", "RPBE single point of the bulk crystal in our DFT code, with a search for lower electronic states (30 atoms): 10 s on 16 vCPUs (AMD EPYC).", "HSE06-D3(BJ) single point of the bulk crystal in our DFT code, with a search for lower electronic states (30 atoms): 23 s on one H200.", "ωB97M-V single point of the bulk crystal in our DFT code, with a search for lower electronic states (30 atoms): 36 s on one H200."]}